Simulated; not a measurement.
{"film": "Co", "face": "Co(0001)", "precursor": "Co(iPr-amd)2", "co_reactants": ["CH3CH2OH"], "abbreviations": {"HiPr-amd": "N,N'-diisopropylacetamidine, C8H18N2", "iPr-amd": "N,N'-diisopropylacetamidinate, C8H17N2"}, "about": "A calculated cycle of thermal atomic layer deposition (ALD), in growth on one face of the film itself, so it says nothing of nucleation on another material. Its values are calculated, and use a measurement only where they say so. The precursor and the process may never have been tried, and volatility wasn't calculated. * marks an adsorbed species, (g) a gas and (s) a solid. Formulas show which atoms are joined, and no multiple bonds.", "caveat": "In rev-vdW-DF2's tests of this slab with Cl, CO and an adatom, a finer k-mesh than the energies' moved an energy of adsorption by up to 0.02 eV (1.2%), a wider cell (where the site was the same) by 0.01 eV (0.7%), and more held layers by 0.02 eV (0.9%), where the percentages are of those energies' mean size. r²SCAN+rVV10 makes the clean slab a stronger magnet than rev-vdW-DF2 does (1.80 μB an atom against 1.67), and can stand apart on it: counted from CH₄ and H₂, it puts a C atom 0.67 eV higher, against at most 0.13 on the pure metals without spin.", "series": ["Thermal ALD on Co(0001) with CH3CH2OH, in which the metal's precursor changes", "Thermal ALD on Co(0001) from Co(iPr-amd)2, in which the co-reactant changes", "Thermal ALD from Co(iPr-amd)2 and CH3CH2OH, in which the film or its face changes"], "conditions": "Co(iPr-amd)2 at 10 Pa for 2 s, then CH3CH2OH at 100 Pa for 10 s, each followed by 5 s in vacuum.", "method": {"slab": "The slab was cut from the crystal at rev-vdW-DF2's lattice (a = 2.478, c = 4.003 Å), and is 6.0 Å thick, with its lowest 50% of atoms held. It's a magnet in rev-vdW-DF2, with up to 1.7 μB on an atom, and the learned potentials that proposed its structures take no spin.", "dft": "Plane-wave PAW DFT in our DFT code. Each adsorbed fragment and each step was calculated alone on a slab about 11 to 14 Å wide. Learned potentials proposed poses and paths, and rev-vdW-DF2 gave the structures and the adsorbates' harmonic vibrations. r²SCAN+rVV10, optB88-vdW and RPBE are single points on those. optB88-vdW is close kin to rev-vdW-DF2, so their agreement shows little. RPBE has no dispersion, and can leave a molecule unbound on those structures, which acts as a false barrier to its landing, so its kinetics means little for bulky precursors.", "network": "The steps were listed by rule: the loss of each ligand, the scissions of small fragments, chosen transfers of H and of ligands, and the ways to volatile products. A step outside that list may be faster. A metal complex or silane that any of our cycles doses is taken only in the pose in which it lands, even where a step makes it on the face. Some have a form that is lower by 0.2 to about 2 eV, so such a step can be far too slow. A larger ligand breaks down only by the one or two routes that a rough search with the learned potential PET-MAD found easiest, and takes H in one order. That choice matters: for one Ru precursor, adding other cycles' carbon fragments cut the growth 7 to 600 times, and the precursor's own deposition thousands of times.", "rates": "Harmonic transition-state theory, on the adsorbates' own modes less a saddle's lowest, with those under 50 cm⁻¹ raised to that, and ideal gases with their full entropy. There's no tunnelling, and equivalent paths count once. Diffusion and a molecule's landing in its adsorbed state are assumed to have no barrier. An atom joins or leaves a solid, with no barrier, as a bare adatom. On a flat face a lone one usually lies well above the solid, so the last ligand may leave more easily at a real step or island. A metal atom can also do so with one of the face's O, as at a kink, and in a further run with one halogen. Either can give etching, which may or may not be real. Where DFT's layers of a compound film's own elements, or of Al or Zn, gather into islands, atoms also pass straight between those and the solids, which can speed etching as well as growth, though a step's values are a lone adatom's. Other atoms first have to leave theirs.", "simulation": "Our own mean-field rate equations, with 15 sites a nm² and nothing fitted to measurements, ran from the clean face for up to 100 cycles. Residues can go on building up for thousands, so even a growth that isn't marked as still changing may later fall, or stop. By-products never return, one with a metal, Si or B but no C or H leaves no faster than its vapour pressure in that functional allows (where it isn't also a reactant, and the calculated solids and 100 Pa of O2 can make it up; RPBE's is often many powers of ten above the others', and can give false etching), and the face keeps its structure. In a cycle, residues stay on top and block the face, and a solid that their chemical potentials favour is only noted. The precursor was also run by itself, on the steps that all its cycles on this face share, and once more with its metal's carbides, nitrides, oxides and phosphides free to grow and one atomic layer of the film within reach. Any carbon of its own can also become graphite, with no barrier, in a third such run, and in no other. In those three its own O, and its N except on a nitride, are crowded as its other fragments are. No other solid has a surface of its own, so the model can miss the growth of an oxide that ends a real window. The cycles ended sooner only where they repeated exactly, or were very slow to integrate. Any others are marked as still changing if their deposit varied by over 5% plus 0.005 atoms a nm² in the last 30, unless they swing. A swing's mean can depend on the time steps. Bare foreign adatoms that are under 1e-20 a site name no solid, unless the face also holds islands of them, or bare carbon chains.", "crowding": "A fragment's binding weakens as in DFT's layers of it, or of one with the same two or more atoms other than H, and steeply beyond the densest, which a small cell can make too sharp for a large ligand. Any other, and NH3, is raised by the layer's spreading pressure times its van der Waals footprint, and if it's volatile by at most its binding. Any attraction in DFT's layers is left out, unless single atoms gather into islands. A gas with a calculated vapour pressure counts as volatile above 1e-4 Pa, a sharp switch that can itself start or stop the growth. Only this cycle's own layers lend their curves, so another cycle on this face may crowd the same fragment differently. A molecule that may lie on top of the layer takes almost no room, so one that evaporates slowly can pile up past a layer. A metal complex's saddle is raised as its reactants are, and any other by the mean of its two sides. There are no hydrogen bonds between unlike species, so NH3 and H2O are hindered too much. In 5678 of our rev-vdW-DF2 calculations of a fragment or a saddle in a layer of another, made after this rule was chosen, the mean rise was 0.52 eV, and 0.80 eV by this rule, whose mean error was 0.50 eV (77% of the rises' mean size). 40% of those layers were of O, CO, Cl or F, and 75% on pure metals. A full layer can jam, since a step's products need their whole size in it, which can give a false lack of growth. Growth can be very sensitive to those sizes: making one residue 7% smaller cut one cycle's a hundredfold, and giving fragments that differ only in H their own sizes, in place of one, moved some onsets by over 200 K, in several functionals alike. The model also assumes that H crowds only H, that bare metal atoms crowd only each other, that a co-reactant's own O, N, halogen, Si, B, Al or Zn species crowd only each other (but for O beside a halide or oxide precursor), and that all the rest crowd each other. In DFT's layers those groups do crowd each other. The assumption stands in for a real layer's defects and for reactions on top of it, so the groups' amounts can add up to more than a real face holds. One further run has a single group. Where a layer was calculated in two cells, and its lone fragment binds more strongly in the wider one than in the narrower, that gain is left out, as is any smaller repulsion."}, "checks_against_measurements": ["This model missed our pass mark against published processes (70% of each outcome right, and temperatures within 50 K, better than guessing their median and 75% in order). So did an earlier version, whose cases guided its changes. It ran at its own doses, on flat faces, and is fitted to no case, but wasn't built blind to any. Growth counted, self-limited or not, at any temperature that the paper tried, unless one foreign solid stayed favoured. The figures are rev-vdW-DF2's. Its new cases are too few for a pass. Of 6 processes that grew the metal, it grew it in 3, but all of those are just old cases with one more dose. In 6 that grew an oxide or a nitride, it grew no metal, but nothing else either. For 7 precursors, its temperatures of decomposition were a mean 219 K from the published ones (42% of the absolute temperature; +162 K with its sign), or 120 K (23%; +40 K) if their carbon can become graphite, against 85 K for guessing their median. Many of the published ones are only upper bounds, and one is disputed. On the old cases, which are no test of the changes, it grew the metal in 19 of the 24 that did (RPBE in 4, and rev-vdW-DF2 in 2 if every adsorbate crowds every other), and wrongly in 3 of the 11 that didn't. It was off by 78 K (16%; +58 K) in 18 lowest reported temperatures of growth, against 47 K for guessing, and by 267 K (50%; +255 K) in 8 of decomposition, or 126 K (24%; +37 K) with graphite, against 86 K. Temperatures outside 50 to 650 °C count as those ends, and without graphite 9 of the 15 precursors didn't decompose below 650 °C. Most of the processes that grew the metal burn the ligands of Ru, Rh or Ir, and none confirms the model's growth from a chloride, or of a silicide or an aluminide.", "The model also missed our pass mark on published processes for Co, Cu, Ni, Pt, W and four nitrides, with no silicide or aluminide among them. They were listed beforehand, but the model was then changed after runs on closely related cycles, and a few weren't calculated. In rev-vdW-DF2 it grew the metal in 13 of 15 that did (7 if every adsorbate crowds every other, and 4 in RPBE), though two of those were only a Cu precursor's own decomposition. The count stayed at 13 until more of nitrogen's steps were added, which made it 14, but that came after these results had been seen, so the gain is no test. It grew the metal in just 2 of 12 more that had been set aside as poorer tests. It grew a conducting nitride in 2 of 10 that did, and only from 450 °C. Of 28 that gave an oxide, another nitride or nothing, it wrongly grew the conductor in 11 (4 with that crowding), and nothing in 14. With O₂ or O₃ as the only co-reactant, all 12 processes of Co, Cu, Ni and W really gave oxides, but it gave the metal in 7. It was off by a mean 122 K (23% of the absolute temperature; +89 K with its sign) in 11 lowest reported temperatures of growth, most of all on the nitrides, against 79 K for guessing their median. In 11 temperatures of decomposition, many only bounds and none on Cu or Ni, it was off by 264 K (51%; +264 K), or 135 K (26%; +84 K) with graphite, against 66 K. Those figures count as 650 °C the 2 that didn't grow below that, and the 7 that didn't decompose (1 with graphite).", "Against the tabulated enthalpies of 26 whole reactions of 12 precursors (halides, carbonyls and RuO₄), for each molecule of precursor, the mean absolute error was 1.57 eV (47% of the mean size) in rev-vdW-DF2, 1.59 (47%) in r²SCAN+rVV10, 1.94 (57%) in optB88-vdW and 1.76 (52%) in RPBE. Every one was too far uphill in every method, so the methods' spread doesn't show this error. VASP repeated three of them in all but RPBE, and was a further 0.05 to 0.36 eV uphill (2% to 13% of the error). In rev-vdW-DF2, 93 differences between them of over 0.3 eV (5.1 on average) were 15% off, and 95% had the right sign. So rev-vdW-DF2 missed our pass mark (0.5 eV and 15%). For 3 that burn two precursors' ligands, the mean absolute error was 5.53 eV (8.9% of the mean size) in rev-vdW-DF2, 4.46 (7.1%) in r²SCAN+rVV10, 5.67 (9.1%) in optB88-vdW and 4.88 (7.8%) in RPBE. So rev-vdW-DF2 missed our pass mark (the same).", "Against 15 barriers of small molecules on Ru, Rh, Ir and NiAl, derived from measurements (three are those of functionals that match molecular beams, one of them RPBE), the mean absolute error was 0.41 eV (46% of the mean size) in rev-vdW-DF2, 0.50 (55%) in r²SCAN+rVV10, 0.35 (39%) in optB88-vdW and 0.16 (18%) in RPBE. On average rev-vdW-DF2 put the 7 from the gas 0.56 eV (77%) too low, the 5 splittings on the surface 0.29 eV (31%) too low and the 3 recombinations 0.28 eV (22%) too high. In rev-vdW-DF2, 29 differences between them of over 0.2 eV (0.87 on average) were 58% off, and 86% had the right sign. So rev-vdW-DF2 missed our pass mark (0.2 eV and 25%, with differences under 50% off and 85% right in sign). RPBE met it. Trends between faces are barely tested. No measured case had a halogen, a precursor or a large ligand, or was on Mo or a silicide.", "Against 9 binding energies of H, O and small molecules on Ru, Rh and Ir, derived from measurements, the mean absolute error was 0.33 eV (29% of the mean size) in rev-vdW-DF2, 0.49 (43%) in r²SCAN+rVV10, 0.33 (29%) in optB88-vdW and 0.29 (25%) in RPBE. In rev-vdW-DF2, all of them were too strong. RPBE's error is mostly that of NH₃ and two alkanes, which it binds too weakly or not at all. In rev-vdW-DF2, 7 differences between them of over 0.2 eV (0.61 on average) were 25% off, and 100% had the right sign. So rev-vdW-DF2 missed our pass mark (0.2 eV and 25%, with differences under 50% off and 85% right in sign). Trends between faces are barely tested. No measured case had a halogen, a precursor or a large ligand, or was on Mo or a compound."], "this_network": {"fragments": 88, "steps": {"with a saddle": 133, "with no saddle on their lowest proposed path": 2, "with an estimated top": 1, "left out for want of a value": 1}, "layers": 17, "left_out": ["CH3NH2* → CH3* + NH2*"]}, "how_steps_are_given": "Each functional's list is the reaction energy and the barrier (electronic, in eV), and log10 of the rate constant per second at 200, 300 and 400 °C. All are for the bare face, and count from reactants that lie apart, so crowding changes them. A rate is the constant times each reactant's coverage, and a landing's is for one site at its dose's pressure. The bonds and the prefactor are rev-vdW-DF2's, and the prefactor goes with the electronic barrier at 300 °C. The lists of fastest steps rank only scissions, chosen transfers and desorption, and not additions or most other reverse steps, which may be faster.", "cycle": {"simulation": "rev-vdW-DF2's at 400 °C", "outcome": "no growth of Co, with solid C favoured", "route": "A closed route for one unit of film, which doesn't run at any useful rate. It's pieced together from the commonest steps in any of that simulation's cycles, with a preference for taking up a co-reactant and for ordinary by-products.", "net": {"reaction": "Co(iPr-amd)2(g) + CH3CH2OH(g) → Co(s) + 2 HiPr-amd(g) + CH3CHO(g)", "electronic energy, and free energy at 200, 300 and 400 °C with each gas at 1 bar, in eV": {"rev-vdW-DF2": [-0.99, -2.05, -2.25, -2.45], "r²SCAN+rVV10": [-0.34, -1.39, -1.59, -1.8], "optB88-vdW": [-0.79, -1.84, -2.04, -2.24], "RPBE": [-1.17, -2.22, -2.42, -2.62]}, "agreement": "The functionals agree on the sign at 300 °C, where they differ by up to 0.83 eV, or 40% of its mean size.", "by_other_methods": {"about": "Enthalpy at 298 K, partly from measurement. The gases and the solid's free atoms are in each method, in Gaussians, with rev-vdW-DF2's vibrations. The atoms condense by their elements' measured enthalpies of sublimation (CRC Handbook, 2000), and a compound forms from its elements in rev-vdW-DF2. It has no spin–orbit coupling, whose lowering of a heavy atom would put deposition further downhill. No rate or simulation uses it. Against the tabulated enthalpies of 12 reductions of gaseous halides and oxides by H₂, the mean absolute error was 0.46 eV (20% of the mean size) in ωB97M-V, 0.55 (23%) in ωB97M(2) and 0.35 (15%) in CCSD(T). So ωB97M-V missed our pass mark (0.5 eV and 15%). On the 26 reactions by which the slabs' methods were checked, the mean absolute error was 0.72 eV (21% of the mean size) in ωB97M-V, 0.85 (25%) in ωB97M(2) and 0.32 (9.4%) in CCSD(T). On the 3 that burn ligands, the mean absolute error was 1.68 eV (2.7% of the mean size) in ωB97M-V, 1.68 (2.7%) in ωB97M(2) and 0.32 (2.1%) in CCSD(T) (on the 1 that gave a value). No scored case had Rh or Ir. The double hybrid ωB97M(2) can break down on Ni and Co complexes: it gives 4.0 eV for Ni(CO)4 → Ni + 4 CO, over twice CCSD(T)'s 1.9. No scored case had Co.", "enthalpy_at_25_°C_eV": {"ωB97M-V": -0.5, "ωB97M(2)": -0.21}}}, "doses": [{"dose": "Co(iPr-amd)2", "sum": "Co(iPr-amd)2(g) + 2 CHC* → Co(s) + 2 HiPr-amd(g) + 4 C*", "steps": [{"step": "Co(iPr-amd)2(g) → Co(iPr-amd)2*", "rev-vdW-DF2": [-3.02, 0.0, 3.6, 3.6, 3.6], "r²SCAN+rVV10": [-3.11, 0.0, 3.6, 3.6, 3.6], "optB88-vdW": [-3.23, 0.0, 3.6, 3.6, 3.6], "RPBE": [1.28, 1.28, -18.5, -16.0, -14.3]}, {"step": "CHC* → C2* + H*", "times": "2", "rev-vdW-DF2": [0.48, 1.22, 1.7, 3.8, 5.3], "r²SCAN+rVV10": [0.34, 1.28, 1.1, 3.3, 4.9], "optB88-vdW": [0.49, 1.25, 1.4, 3.5, 5.1], "RPBE": [0.53, 1.31, 0.8, 3.1, 4.7], "bonds_at_the_saddle": "C–H 1.69 Å", "log10_prefactor": 14.6}, {"step": "Co(iPr-amd)2* + H* → Co(iPr-amd)* + HiPr-amd*", "note": "Its top is the highest of several saddles.", "rev-vdW-DF2": [-0.19, 0.98, 4.2, 6.0, 7.2], "r²SCAN+rVV10": [0.05, 1.07, 3.2, 5.2, 6.5], "optB88-vdW": [-0.04, 0.98, 4.2, 6.0, 7.2], "RPBE": [-0.2, 0.74, 6.7, 8.0, 9.0], "bonds_at_the_saddle": "Co–N 3.71 Å, N–H 1.45 Å", "log10_prefactor": 14.6}, {"step": "Co(iPr-amd)* → Co* + iPr-amd*", "rev-vdW-DF2": [0.1, 0.55, 6.9, 7.9, 8.6], "r²SCAN+rVV10": [0.1, 0.55, 6.8, 7.8, 8.5], "optB88-vdW": [0.12, 0.57, 6.7, 7.7, 8.4], "RPBE": [0.16, 0.85, 3.7, 5.3, 6.4], "bonds_at_the_saddle": "Co–N 2.61 Å", "log10_prefactor": 12.7}, {"step": "iPr-amd* + H* → HiPr-amd*", "rev-vdW-DF2": [0.37, 1.13, 1.5, 3.5, 4.9], "r²SCAN+rVV10": [0.67, 1.19, 0.8, 3.0, 4.5], "optB88-vdW": [0.38, 1.16, 1.1, 3.2, 4.6], "RPBE": [0.56, 1.21, 0.5, 2.7, 4.3], "bonds_at_the_saddle": "N–H 1.38 Å", "log10_prefactor": 13.4}, {"step": "HiPr-amd* → HiPr-amd(g)", "times": "2", "rev-vdW-DF2": [1.5, 1.5, 5.0, 7.7, 9.6], "r²SCAN+rVV10": [1.58, 1.58, 4.1, 7.0, 9.0], "optB88-vdW": [1.56, 1.56, 4.3, 7.1, 9.1], "RPBE": [-1.0, 0.0, 13.0, 13.1, 13.1], "log10_prefactor": 20.8}, {"step": "C2* → 2 C*", "times": "2", "rev-vdW-DF2": [0.29, 1.45, -2.0, 0.7, 2.5], "r²SCAN+rVV10": [1.29, 2.15, -9.4, -5.5, -2.7], "optB88-vdW": [0.31, 1.49, -2.4, 0.3, 2.2], "RPBE": [0.58, 1.64, -4.0, -1.0, 1.1], "bonds_at_the_saddle": "C–C 1.90 Å", "log10_prefactor": 13.4}, {"step": "Co* → Co(s)", "reaction_energy_eV": {"rev-vdW-DF2": -1.03, "r²SCAN+rVV10": -0.95, "optB88-vdW": -0.98, "RPBE": -0.94}}]}, {"dose": "CH3CH2OH", "sum": "CH3CH2OH(g) + 4 C* → CH3CHO(g) + 2 CHC*", "steps": [{"step": "CH3CH2OH(g) → CH3CH2OH*", "rev-vdW-DF2": [-0.64, 0.0, 5.1, 5.0, 5.0], "r²SCAN+rVV10": [-0.78, 0.0, 5.1, 5.0, 5.0], "optB88-vdW": [-0.7, 0.0, 5.1, 5.0, 5.0], "RPBE": [0.07, 0.07, 0.5, 0.9, 1.2]}, {"step": "CH3CH2OH* → CH3CH2O* + H*", "rev-vdW-DF2": [-0.85, 0.73, 6.7, 7.8, 8.6], "r²SCAN+rVV10": [-1.09, 0.58, 8.4, 9.2, 9.7], "optB88-vdW": [-0.82, 0.79, 6.2, 7.3, 8.1], "RPBE": [-0.57, 0.88, 5.1, 6.5, 7.4], "bonds_at_the_saddle": "O–H 1.24 Å", "log10_prefactor": 14.2}, {"step": "CH3CH2O* → CH3CHO* + H*", "rev-vdW-DF2": [0.31, 0.85, 5.4, 6.7, 7.6], "r²SCAN+rVV10": [0.35, 0.84, 5.4, 6.8, 7.7], "optB88-vdW": [0.4, 0.95, 4.3, 5.8, 6.9], "RPBE": [0.53, 1.04, 3.4, 5.0, 6.2], "bonds_at_the_saddle": "C–H 1.55 Å", "log10_prefactor": 14.2}, {"step": "CH3CHO* → CH3CHO(g)", "rev-vdW-DF2": [0.97, 0.97, 8.0, 9.7, 10.8], "r²SCAN+rVV10": [1.27, 1.27, 4.8, 7.0, 8.5], "optB88-vdW": [0.97, 0.97, 8.0, 9.6, 10.8], "RPBE": [-0.06, 0.0, 13.0, 13.1, 13.1], "log10_prefactor": 18.2}, {"step": "C* + H* → CH*", "times": "2", "rev-vdW-DF2": [-0.28, 0.75, 5.6, 7.0, 8.0], "r²SCAN+rVV10": [-0.4, 0.82, 4.9, 6.4, 7.5], "optB88-vdW": [-0.33, 0.76, 5.5, 7.0, 8.0], "RPBE": [-0.44, 0.75, 5.6, 7.0, 8.0], "bonds_at_the_saddle": "C–H 1.66 Å", "log10_prefactor": 13.7}, {"step": "CH* + C* → CHC*", "times": "2", "rev-vdW-DF2": [-0.49, 0.87, 3.9, 5.5, 6.7], "r²SCAN+rVV10": [-1.23, 0.61, 6.6, 7.8, 8.6], "optB88-vdW": [-0.47, 0.9, 3.6, 5.3, 6.5], "RPBE": [-0.66, 0.82, 4.4, 6.0, 7.0], "bonds_at_the_saddle": "C–C 1.91 Å", "log10_prefactor": 13.1}]}]}, "competing_reactions": {"fastest_steps_of_each_reactant_and_ligand": {"Co(iPr-amd)2*": [{"step": "Co(iPr-amd)2* → Co(iPr-amd)* + iPr-amd*", "note": "Its top is the highest of several saddles.", "rev-vdW-DF2": [-0.56, 0.71, 5.1, 6.4, 7.3], "r²SCAN+rVV10": [-0.61, 0.5, 7.5, 8.3, 8.9], "optB88-vdW": [-0.42, 0.79, 4.3, 5.7, 6.7], "RPBE": [-0.76, 1.03, 1.7, 3.6, 4.9], "bonds_at_the_saddle": "Co–N 2.87 Å", "log10_prefactor": 12.7}, {"step": "Co(iPr-amd)2* + H* → Co(iPr-amd)* + HiPr-amd*", "values": "as above"}, {"step": "Co(iPr-amd)2* → Co(CH3CH(CH2)NC(CH3)NCH(CH3)CH3)(iPr-amd)* + H*", "rev-vdW-DF2": [-0.93, 0.87, 2.9, 4.3, 5.2], "r²SCAN+rVV10": [-0.93, 1.16, -0.2, 1.7, 3.1], "optB88-vdW": [-0.76, 1.03, 1.1, 2.8, 4.0], "RPBE": [-0.38, 1.54, -4.3, -1.6, 0.2], "bonds_at_the_saddle": "C–H 1.52 Å", "log10_prefactor": 11.9}, {"step": "Co(iPr-amd)2* → Co(iPr-amd)2(g)", "rev-vdW-DF2": [3.02, 3.02, -10.8, -5.1, -1.2], "r²SCAN+rVV10": [3.11, 3.11, -11.7, -5.9, -1.8], "optB88-vdW": [3.23, 3.23, -12.9, -6.9, -2.7], "RPBE": [-1.28, 0.0, 13.0, 13.1, 13.1], "log10_prefactor": 21.4}], "CH3CH2OH*": [{"step": "CH3CH2OH* → CH3CH2OH(g)", "rev-vdW-DF2": [0.64, 0.64, 10.0, 11.0, 11.7], "r²SCAN+rVV10": [0.78, 0.78, 8.5, 9.8, 10.6], "optB88-vdW": [0.7, 0.7, 9.4, 10.5, 11.2], "RPBE": [-0.07, 0.0, 13.0, 13.1, 13.1], "log10_prefactor": 16.7}, {"step": "iPr-amd* + CH3CH2OH* → HiPr-amd* + CH3CH2O*", "rev-vdW-DF2": [-0.48, 0.19, 10.4, 10.6, 10.7], "r²SCAN+rVV10": [-0.43, 0.22, 10.1, 10.4, 10.5], "optB88-vdW": [-0.45, 0.16, 10.8, 10.9, 10.9], "RPBE": [-0.01, 0.47, 7.4, 8.1, 8.6], "bonds_at_the_saddle": "O–H 1.17 Å, N–H 1.33 Å", "log10_prefactor": 12.3}, {"step": "CH3CH2OH* → CH3CH2O* + H*", "values": "as above"}], "iPr-amd*": [{"step": "iPr-amd* + CH3CH2OH* → HiPr-amd* + CH3CH2O*", "values": "as above"}, {"step": "iPr-amd* → CH3CH(CH2)NC(CH3)NCH(CH3)CH3* + H*", "rev-vdW-DF2": [-0.18, 0.77, 5.5, 6.6, 7.4], "r²SCAN+rVV10": [-0.29, 0.87, 4.4, 5.7, 6.7], "optB88-vdW": [0.01, 0.94, 3.7, 5.1, 6.2], "RPBE": [0.35, 1.31, -0.3, 1.9, 3.4], "bonds_at_the_saddle": "C–H 1.58 Å", "log10_prefactor": 13.4}]}, "the_precursor_alone": {"about": "One dose and purge of the precursor on the clean face at 400 °C, in rev-vdW-DF2's simulation.", "gases_given_off_less_taken_up_per_nm2": {"H2(g)": 14, "HCN(g)": 3.7, "Co(iPr-amd)2(g)": -0.97, "CH3CN(g)": 0.11, "HiPr-amd(g)": 0.014}, "left_on_each_nm2": {"C*": 11, "C2*": 0.18, "CN*": 0.071}, "one_of_its_routes": "Co(iPr-amd)2(g) → Co(s) + 4 HCN(g) + 15 H2(g) + 12 C*", "steps": [{"step": "Co(iPr-amd)2(g) → Co(iPr-amd)2*", "values": "as above"}, {"step": "Co(iPr-amd)2* → Co(iPr-amd)* + iPr-amd*", "values": "as above"}, {"step": "Co(iPr-amd)* → Co* + iPr-amd*", "values": "as above"}, {"step": "iPr-amd* → CH3CH(CH2)NC(CH3)NCH(CH3)CH3* + H*", "times": "2", "values": "as above"}, {"step": "CH3CH(CH2)NC(CH3)NCH(CH3)CH3* → CH3CH(CH)NC(CH3)NCH(CH3)CH3* + H*", "times": "2", "rev-vdW-DF2": [-0.08, 0.54, 8.9, 9.7, 10.3], "r²SCAN+rVV10": [0.06, 0.83, 5.8, 7.2, 8.1], "optB88-vdW": [-0.08, 0.58, 8.4, 9.3, 10.0], "RPBE": [-0.18, 0.65, 7.7, 8.7, 9.5], "bonds_at_the_saddle": "C–H 1.70 Å", "log10_prefactor": 14.5}, {"step": "CH3CH(CH)NC(CH3)NCH(CH3)CH3* → CH3CH(CH)NC(CH3)NCH(CH2)CH3* + H*", "times": "2", "rev-vdW-DF2": [-0.06, 0.74, 6.5, 7.6, 8.4], "r²SCAN+rVV10": [-0.07, 0.92, 4.6, 6.0, 7.0], "optB88-vdW": [0.13, 0.82, 5.6, 6.9, 7.8], "RPBE": [0.39, 0.95, 4.2, 5.7, 6.8], "bonds_at_the_saddle": "C–H 1.57 Å", "log10_prefactor": 14.1}, {"step": "CH3CH(CH)NC(CH3)NCH(CH2)CH3* → CH3CH(CH)NC(CH3)NCH(CH)CH3* + H*", "times": "2", "rev-vdW-DF2": [-0.2, 0.56, 8.6, 9.4, 10.0], "r²SCAN+rVV10": [-0.4, 0.76, 6.4, 7.6, 8.5], "optB88-vdW": [-0.17, 0.52, 8.9, 9.7, 10.3], "RPBE": [-0.14, 0.48, 9.4, 10.1, 10.6], "bonds_at_the_saddle": "C–H 1.68 Å", "log10_prefactor": 14.3}, {"step": "CH3CH(CH)NC(CH3)NCH(CH)CH3* → CH3CH(C)NC(CH3)NCH(CH)CH3* + H*", "times": "2", "rev-vdW-DF2": [-0.09, 0.48, 9.0, 9.8, 10.3], "r²SCAN+rVV10": [0.47, 0.93, 4.2, 5.8, 6.9], "optB88-vdW": [-0.09, 0.5, 8.8, 9.6, 10.2], "RPBE": [-0.13, 0.51, 8.7, 9.5, 10.1], "bonds_at_the_saddle": "C–H 1.59 Å", "log10_prefactor": 14.0}, {"step": "CH3CH(C)NC(CH3)NCH(CH)CH3* → CH3CH(CH)NC(CH3)N* + CH3CHC*", "times": "2", "rev-vdW-DF2": [-0.54, 0.58, 7.8, 8.8, 9.5], "r²SCAN+rVV10": [-0.9, 0.26, 11.3, 11.6, 11.9], "optB88-vdW": [-0.5, 0.62, 7.4, 8.4, 9.2], "RPBE": [-0.53, 0.82, 5.2, 6.7, 7.7], "bonds_at_the_saddle": "C–N 2.01 Å", "log10_prefactor": 13.9}, {"step": "CH3CH(CH)NC(CH3)N* → CH3CH(C)NC(CH3)N* + H*", "times": "2", "rev-vdW-DF2": [-0.21, 0.53, 8.7, 9.5, 10.1], "r²SCAN+rVV10": [0.38, 0.8, 5.9, 7.2, 8.1], "optB88-vdW": [-0.24, 0.57, 8.3, 9.2, 9.8], "RPBE": [-0.41, 0.62, 7.7, 8.7, 9.4], "bonds_at_the_saddle": "C–H 1.69 Å", "log10_prefactor": 14.2}, {"step": "CH3CH(C)NC(CH3)N* → CH3C(N)N* + CH3CHC*", "times": "2", "rev-vdW-DF2": [-0.18, 0.75, 6.0, 7.3, 8.2], "r²SCAN+rVV10": [-0.38, 0.47, 8.9, 9.7, 10.2], "optB88-vdW": [-0.1, 0.81, 5.3, 6.7, 7.7], "RPBE": [0.06, 1.08, 2.4, 4.3, 5.7], "bonds_at_the_saddle": "C–N 2.04 Å", "log10_prefactor": 13.8}, {"step": "CH3C(N)N* → CH3CN* + N*", "times": "2", "rev-vdW-DF2": [-0.34, 0.81, 5.2, 6.7, 7.7], "r²SCAN+rVV10": [-0.01, 1.06, 2.5, 4.4, 5.8], "optB88-vdW": [-0.33, 0.78, 5.4, 6.8, 7.8], "RPBE": [-0.22, 0.84, 4.9, 6.4, 7.5], "bonds_at_the_saddle": "C–N 1.96 Å", "log10_prefactor": 13.7}, {"step": "CH3CHC* → CH2CHC* + H*", "times": "4", "rev-vdW-DF2": [-0.06, 0.84, 5.1, 6.4, 7.4], "r²SCAN+rVV10": [-0.16, 0.99, 3.6, 5.1, 6.3], "optB88-vdW": [0.1, 0.95, 4.1, 5.5, 6.6], "RPBE": [0.33, 1.13, 2.0, 3.9, 5.2], "bonds_at_the_saddle": "C–H 1.57 Å", "log10_prefactor": 13.9}, {"step": "CH2CHC* → CHCHC* + H*", "times": "4", "rev-vdW-DF2": [-0.05, 0.45, 9.6, 10.2, 10.7], "r²SCAN+rVV10": [0.1, 0.67, 7.3, 8.3, 9.1], "optB88-vdW": [-0.01, 0.5, 9.0, 9.8, 10.3], "RPBE": [0.05, 0.56, 8.4, 9.3, 9.9], "bonds_at_the_saddle": "C–H 1.66 Å", "log10_prefactor": 14.2}, {"step": "CH3CN* → CH2CN* + H*", "times": "2", "rev-vdW-DF2": [0.39, 0.87, 5.1, 6.4, 7.4], "r²SCAN+rVV10": [0.44, 1.07, 2.9, 4.7, 5.9], "optB88-vdW": [0.45, 0.96, 4.0, 5.6, 6.7], "RPBE": [0.56, 1.07, 2.9, 4.6, 5.9], "bonds_at_the_saddle": "C–H 1.60 Å", "log10_prefactor": 14.0}, {"step": "CH2CN* → CHCN* + H*", "times": "2", "rev-vdW-DF2": [0.15, 0.84, 5.3, 6.6, 7.6], "r²SCAN+rVV10": [0.02, 0.94, 4.2, 5.8, 6.8], "optB88-vdW": [0.22, 0.9, 4.6, 6.1, 7.1], "RPBE": [0.3, 0.96, 4.0, 5.6, 6.7], "bonds_at_the_saddle": "C–H 1.59 Å", "log10_prefactor": 14.0}, {"step": "CHCHC* → CHC* + CH*", "times": "4", "rev-vdW-DF2": [-0.07, 0.83, 4.9, 6.4, 7.4], "r²SCAN+rVV10": [-0.01, 0.93, 3.8, 5.5, 6.6], "optB88-vdW": [-0.05, 0.88, 4.4, 5.9, 7.1], "RPBE": [-0.01, 0.91, 4.1, 5.7, 6.8], "bonds_at_the_saddle": "C–C 2.00 Å", "log10_prefactor": 13.7}, {"step": "CHCN* → CN* + CH*", "times": "2", "rev-vdW-DF2": [-0.37, 0.61, 6.1, 7.2, 8.0], "r²SCAN+rVV10": [-0.04, 0.8, 4.1, 5.6, 6.6], "optB88-vdW": [-0.41, 0.58, 6.4, 7.5, 8.2], "RPBE": [-0.31, 0.67, 5.5, 6.7, 7.6], "bonds_at_the_saddle": "C–C 2.24 Å", "log10_prefactor": 12.6}, {"step": "CHC* → CH* + C*", "times": "4", "rev-vdW-DF2": [0.49, 1.36, -1.0, 1.4, 3.2], "r²SCAN+rVV10": [1.23, 1.84, -6.2, -2.9, -0.5], "optB88-vdW": [0.47, 1.36, -1.1, 1.3, 3.1], "RPBE": [0.66, 1.48, -2.4, 0.3, 2.2], "bonds_at_the_saddle": "C–C 1.91 Å", "log10_prefactor": 13.3}, {"step": "CH* → C* + H*", "times": "8", "rev-vdW-DF2": [0.28, 1.03, 3.3, 5.1, 6.3], "r²SCAN+rVV10": [0.4, 1.22, 1.3, 3.4, 4.9], "optB88-vdW": [0.33, 1.09, 2.7, 4.5, 5.9], "RPBE": [0.44, 1.2, 1.6, 3.6, 5.1], "bonds_at_the_saddle": "C–H 1.66 Å", "log10_prefactor": 14.2}, {"step": "CN* + H* → HCN*", "times": "2", "rev-vdW-DF2": [-0.03, 0.89, 4.2, 5.9, 7.0], "r²SCAN+rVV10": [0.04, 1.07, 2.4, 4.3, 5.7], "optB88-vdW": [-0.03, 0.91, 4.0, 5.7, 6.9], "RPBE": [-0.04, 0.91, 4.0, 5.7, 6.9], "bonds_at_the_saddle": "C–H 1.60 Å", "log10_prefactor": 13.7}, {"step": "CH* + N* → HCN*", "times": "2", "rev-vdW-DF2": [0.03, 1.24, -0.1, 2.2, 3.9], "r²SCAN+rVV10": [-0.79, 0.91, 3.4, 5.1, 6.3], "optB88-vdW": [0.06, 1.26, -0.3, 2.0, 3.7], "RPBE": [-0.16, 1.16, 0.8, 3.0, 4.5], "bonds_at_the_saddle": "C–N 1.89 Å", "log10_prefactor": 13.1}, {"step": "HCN* → HCN(g)", "times": "4", "rev-vdW-DF2": [1.91, 1.91, -3.1, 0.4, 2.8], "r²SCAN+rVV10": [2.08, 2.08, -4.9, -1.1, 1.5], "optB88-vdW": [1.76, 1.76, -1.4, 1.7, 3.9], "RPBE": [1.01, 1.01, 6.5, 8.3, 9.5], "log10_prefactor": 17.2}, {"step": "2 H* → H2*, with no saddle by assumption", "times": "15", "note": "Many starts of H2* fell apart as they relaxed on the learned potential PET-MAD, so the simulation lets it split and rejoin with no saddle, beside any path that has one. DFT didn't test that.", "reaction_energy_eV": {"rev-vdW-DF2": 0.81, "r²SCAN+rVV10": 0.94, "optB88-vdW": 0.78, "RPBE": 0.78}}, {"step": "H2* → H2(g)", "times": "15", "rev-vdW-DF2": [0.29, 0.29, 11.6, 12.0, 12.3], "r²SCAN+rVV10": [0.34, 0.34, 11.0, 11.6, 11.9], "optB88-vdW": [0.22, 0.22, 12.4, 12.7, 12.9], "RPBE": [0.02, 0.02, 13.0, 13.1, 13.1], "log10_prefactor": 14.6}, {"step": "Co* → Co(s)", "values": "as above"}]}, "by_thermodynamics": {"about": "Each reactant's most favourable overall reaction by itself or with the film, whatever its rate, among the calculated solids and this network's gases, by rev-vdW-DF2's free energy at 300 °C.", "Co(iPr-amd)2": {"reaction": "Co(iPr-amd)2(g) → Co(s) + 15/2 C(s) + 2 N2(g) + 17/2 CH4(g)", "electronic energy, and free energy at 200, 300 and 400 °C with each gas at 1 bar, in eV": {"rev-vdW-DF2": [-4.5, -11.55, -12.83, -14.09], "r²SCAN+rVV10": [-3.9, -10.94, -12.23, -13.49], "optB88-vdW": [-4.57, -11.61, -12.9, -14.16], "RPBE": [-5.61, -12.66, -13.94, -15.2]}, "agreement": "The functionals agree on the sign at 300 °C, where they differ by up to 1.71 eV, or 13% of its mean size."}, "CH3CH2OH": {"reaction": "CH3CH2OH(g) → 1/2 CO2(g) + 3/2 CH4(g)", "electronic energy, and free energy at 200, 300 and 400 °C with each gas at 1 bar, in eV": {"rev-vdW-DF2": [-0.68, -1.36, -1.48, -1.6], "r²SCAN+rVV10": [-0.68, -1.36, -1.48, -1.6], "optB88-vdW": [-0.71, -1.4, -1.52, -1.63], "RPBE": [-0.92, -1.61, -1.72, -1.84]}, "agreement": "The functionals agree on the sign at 300 °C, where they differ by up to 0.24 eV, or 15% of its mean size."}}, "decomposition_in_the_gas": {"method": "Single points in Gaussian bases in our DFT code, on PBE0-D3(BJ) structures, for the single steps that a search with the learned potential OrbMol-v2 found likeliest. Saddles have transition-state theory's rates, and bonds that break without one a ceiling, from rejoining at every collision. The rates are for 10 Pa of the vapour in 100 Pa of N2, and are forward ones alone, so less is lost where the products rejoin. Surfaces, chains and routes of several steps aren't counted, and can be far faster. Against 5 measured rates of silanes' and aluminium alkyls' eliminations at high pressure, the rates were off by a mean factor of 18.1 in ωB97M-V, 19.8 in PBE0-D3(BJ) and 86.0 in r²SCAN-D4. As free-energy barriers, in ωB97M-V, 8 differences between them of over 0.2 eV (0.68 on average) were 29% off, and 100% had the right sign. So ωB97M-V missed our pass mark (tenfold, with differences under 50% off and 85% right in sign). No transition metal's rate was checked, nor the slowing at low pressure. These rates aren't in the simulation.", "Co(iPr-amd)2": {"fastest_at_400_°C": "Co(iPr-amd)2 → CoH(iPr-amd) + CH3CH(CH3)NC(CH3)NC(CH3)CH3", "log10 of the calculated channels' forward rate per second at 200, 300 and 400 °C": {"ωB97M-V": [-5.5, -2.3, 0.0], "PBE0-D3(BJ)": [-6.2, -1.9, 0.3], "r²SCAN-D4": [-5.7, -0.9, 1.3], "ωB97M(2)": [-6.5, -2.5, -0.1]}}, "CH3CH2OH": {"fastest_at_400_°C": "CH3CH2OH → C2H4 + H2O", "log10 of the calculated channels' forward rate per second at 200, 300 and 400 °C": {"ωB97M-V": [-16.4, -11.2, -7.5], "PBE0-D3(BJ)": [-16.1, -10.9, -7.2], "r²SCAN-D4": [-14.7, -9.7, -6.2], "ωB97M(2)": [-16.9, -11.6, -7.8], "CCSD(T)": [-17.1, -11.8, -7.9]}}}}, "simulated_growth": {"about": "Simulated every 25 °C. Growth is the metal's atoms a nm² in the last cycle, and counts from 0.15. It's unlimited, as in chemical vapour deposition, if it's over 30 or if a dose of the precursor by itself still deposits over a quarter as much after 200 to 1,900 s of it, on the shared steps, which lack any traps or routes that this cycle's add. That deposit may then still be changing, by tenfold or more. What one reactant deposits otherwise is named at about that share, and etching is a net loss of the metal. Such rates assume an endless supply of gas. Self-limited growth needn't be saturated, since the cycle may clear the residues that stop a reactant by itself. A window is where growth is self-limited, the metal's share of the deposit is within 9 at.% of the film's, the precursor doesn't go on depositing with its residues, and no foreign solid is named. One is named only if it's favoured at the end of every dose (in unlimited growth, of the precursor's), among the elements and the incomplete set of compounds, nearly all binary, that were calculated. The face also has to hold over one atom a nm² of each of its foreign elements, even if only in whole ligands, so a solid may be favoured within a window too. Of several, the one that gains most for each of its atoms is named, though another may be more stable. All four functionals put every checked deposition from a halide, a carbonyl or RuO4 too far uphill, by about half of its enthalpy's mean size, so a lack of growth, or etching, may be false even where they agree.", "doubt": "With no Hubbard U, rev-vdW-DF2 forms CoO from its elements with a static energy of -1.58 eV, 32% less in size than r²SCAN+rVV10's -2.33, so it may miss an oxide. As the precursor lands, a ligand already lets go of much of its hold on the metal, so its binding includes that, and its first barriers aren't those of the whole molecule. Whether a search finds such a form is partly chance, and can make similar precursors' binding differ by over 2 eV. The precursor's carbon has no sink in the model's main runs, so any that stays shuts the face, and limits the growth by assumption. A lack of deposition by the precursor alone, or a window's upper end, is therefore no sign that it's stable. In the other limit, if its carbon can also become graphite with no barrier, which may be too easy, the precursor alone first goes on depositing at 375 °C in rev-vdW-DF2. Only bare C atoms and chains become graphite, so any other fragments can jam the face, and delay that by over 100 K. Each functional takes free Co(iPr-amd)2 at its own lowest spin, with 1 unpaired electron in rev-vdW-DF2, but 3 in r²SCAN+rVV10 and 3 in RPBE. On the face they all began from rev-vdW-DF2's spin, so one that favours another may bind it too weakly, by up to several tenths of an eV. Near or below the simulated amounts of C*, DFT's layers rebuild the face or react, so their saturation is unsure, and a real face may go on reacting.", "rev-vdW-DF2": {"outcomes": {"50 to 650 °C": "no growth of Co, with solid C favoured"}, "°C": [100, 150, 200, 250, 300, 350, 400], "Co in a cycle": [0, 0, 0, 0, 0, 0, 0], "Co from the precursor alone, with no sink for its carbon": [0, 0, 0, 0, 0, 0, 0], "Co from the precursor alone, if its residues can form solids, and its carbon graphite, with no barrier": [0.0096, 0, 0, 0, 0.016, 0.1, 0.6], "C left in broken ligands by its first dose": [10, 9.6, 8.4, 8.7, 10, 12], "at_400_°C_where_the_cycles_give_no_growth": {"left_on_each_nm2": {"C*": 13, "C2*": 0.13}, "most_limiting_step": "The face is still slowly filling with C, of which the doses remove less than they bring."}}, "r²SCAN+rVV10": {"outcomes": {"50 to 650 °C": "no growth of Co, with solid C favoured"}, "°C": [100, 150, 200, 250, 300, 350, 400], "Co in a cycle": [0, 0, 0, 0, 0, 0, 0], "Co from the precursor alone, with no sink for its carbon": [0, 0, 0, 0, 0, 0, 0], "Co from the precursor alone, if its residues can form solids, and its carbon graphite, with no barrier": [0, 0.03, 0.31, 2.1, 6.9, 28, 120], "C left in broken ligands by its first dose": [10, 8.7, 6.2, 7.0, 8.8, 9.4, 9.5], "at_400_°C_where_the_cycles_give_no_growth": {"left_on_each_nm2": {"C2*": 4.6, "C*": 0.35}, "most_limiting_step": "CH3CH2OH* → CH3CH2O* + H*, in the dose and purge of CH3CH2OH. Its barrier on the bare face is 0.58 eV. Made ten times faster both ways, it raises the growth a few cycles later from 0.0019 to 0.046, the most of 42 tried that pile up no residue. Over the last 20 of 200 more cycles the mean growth is 0.046 with that haste, and 0.0019 without."}}, "optB88-vdW": {"outcomes": {"50 to 650 °C": "no growth of Co, with solid C favoured"}, "°C": [100, 150, 200, 250, 300, 350, 400], "Co in a cycle": [0, 0, 0, 0, 0, 0, 0], "Co from the precursor alone, with no sink for its carbon": [0, 0, 0, 0, 0, 0, 0], "Co from the precursor alone, if its residues can form solids, and its carbon graphite, with no barrier": [0.018, 0.026, 0.0083, 0, 0.018, 0.12, 0.72], "C left in broken ligands by its first dose": [10, 9.6, 9.4, 9.1, 8.8, 10, 12], "at_400_°C_where_the_cycles_give_no_growth": {"left_on_each_nm2": {"C*": 13, "C2*": 0.29}, "most_limiting_step": "The face is still slowly filling with C, of which the doses remove less than they bring."}}, "RPBE": {"outcomes": {"50 to 650 °C": "no growth of Co"}, "°C": [100, 150, 200, 250, 300, 350, 400], "Co in a cycle": [0, 0, 0, 0, 0, 0, 0], "Co from the precursor alone, with no sink for its carbon": [0, 0, 0, 0, 0, 0, 0], "Co from the precursor alone, if its residues can form solids, and its carbon graphite, with no barrier": [0, 0, 0, 0, 0, 0, 0], "C left in broken ligands by its first dose": [0, 0, 0, 0, 0, 0, 0], "at_400_°C_where_the_cycles_give_no_growth": {"left_on_each_nm2": {}}}, "rev-vdW-DF2, if every adsorbate crowds every other": {"50 to 650 °C": "no growth of Co, with solid C favoured"}}, "one_simulated_cycle": {"about": "Cycle 100 of rev-vdW-DF2's simulation at 400 °C, on each nm². Only the largest amounts are given.", "doses": [{"dose": "Co(iPr-amd)2", "gases_given_off_less_taken_up": {}, "left_after_its_purge": {"C*": 13, "C2*": 0.13}}, {"dose": "CH3CH2OH", "gases_given_off_less_taken_up": {"H2(g)": 3.6, "CH3CH2OH(g)": -3.6, "CH3CHO(g)": 3.5, "CH2CHOH(g)": 0.06, "CO(g)": 0.0095}, "left_after_its_purge": {"C*": 13, "C2*": 0.13}}], "atoms_still_piling_up_in_each_cycle": {"C": 0.014}}, "simulated_window_up_to_400_°C": {"rev-vdW-DF2": "none", "r²SCAN+rVV10": "none", "optB88-vdW": "none", "RPBE": "none", "agreement": "No functional has one.", "rev-vdW-DF2, if every adsorbate crowds every other": "none", "rev-vdW-DF2, if the steps whose tops weren't found have no barrier": "none"}}